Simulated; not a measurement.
{"series": "The ions of RuH₂₋ₙClₙ, in the gas", "what_changes": "the number of H ligands that Cl replaces, n", "about": "These values are gathered from the members' own records, and the series may have further members that aren't given here. A pair of members is compared in the methods that have both. The methods disagree on it if two put it in opposite orders, each by more than any stated margin, and it's otherwise too close to tell if one is within that margin. Signs are counted likewise. A percentage is null where the mean size is within the margin. Agreement between methods doesn't show that they're right.", "quantities": [{"quantity": "the vertical ionisation energy, in eV", "methods_and_checks": ["Single points in PySCF, in a triple-zeta basis with diffuse functions (quadruple zeta for CCSD(T)), on ωB97X-D3(BJ) structures, with a shared spin–orbit shift and, unless the value is vertical, zero-point energy. A member may never have been made. The check that follows covers only the members that are marked as within it. On 24 measured vertical ionisation energies of transition metals' compounds (d⁰ and d¹⁰ halides and oxides, metallocenes and two carbonyls), ωB97M-V is off by a mean of 0.22 eV (2.3%), which passes the limit of 5% that was set beforehand, as do its trends."], "members": [{"member": "RuH2", "ωB97M-V": 8.36, "PBE0-D3(BJ)": 8.32, "r²SCAN-D4": 8.37, "B2GP-PLYP-D3(BJ)": 8.35, "CCSD(T)": 8.29}, {"member": "RuHCl", "note": "The methods disagree on the spin of RuHCl: the triplet is lower in ωB97M-V, by up to 0.05 eV. The relaxed RuHCl is taken as the quintet in every method.", "ωB97M-V": 9.97, "PBE0-D3(BJ)": 9.71, "r²SCAN-D4": 9.54, "B2GP-PLYP-D3(BJ)": 9.78, "CCSD(T)": 9.74}, {"member": "RuCl2", "ωB97M-V": 10.28, "PBE0-D3(BJ)": 9.93, "r²SCAN-D4": 9.69, "B2GP-PLYP-D3(BJ)": 9.98, "CCSD(T)": 9.99}], "agreement": {"margin": 0.05, "all methods": {"on_each_member's_sign": {"agree": 3, "disagree": 0}, "on_each_pair's_order": {"agree": 3, "disagree": 0}}, "PBE0-D3(BJ) against ωB97M-V": {"on_each_member's_sign": {"agree": 3, "disagree": 0}, "on_each_pair's_order": {"agree": 3, "disagree": 0}, "mean_difference": -0.217, "mean_absolute_difference_as_percent_of_the_mean_size": 2.3, "mean_absolute_difference_in_changes_between_members_as_percent_of_their_mean_size": 16.1}, "r²SCAN-D4 against ωB97M-V": {"on_each_member's_sign": {"agree": 3, "disagree": 0}, "on_each_pair's_order": {"agree": 3, "disagree": 0}, "mean_difference": -0.337, "mean_absolute_difference_as_percent_of_the_mean_size": 3.6, "mean_absolute_difference_in_changes_between_members_as_percent_of_their_mean_size": 31.2}, "B2GP-PLYP-D3(BJ) against ωB97M-V": {"on_each_member's_sign": {"agree": 3, "disagree": 0}, "on_each_pair's_order": {"agree": 3, "disagree": 0}, "mean_difference": -0.167, "mean_absolute_difference_as_percent_of_the_mean_size": 1.7, "mean_absolute_difference_in_changes_between_members_as_percent_of_their_mean_size": 15.1}, "CCSD(T) against ωB97M-V": {"on_each_member's_sign": {"agree": 3, "disagree": 0}, "on_each_pair's_order": {"agree": 3, "disagree": 0}, "mean_difference": -0.197, "mean_absolute_difference_as_percent_of_the_mean_size": 2.1, "mean_absolute_difference_in_changes_between_members_as_percent_of_their_mean_size": 11.5}}}, {"quantity": "the adiabatic ionisation energy, in eV", "methods_and_checks": ["Single points in PySCF, in a triple-zeta basis with diffuse functions (quadruple zeta for CCSD(T)), on ωB97X-D3(BJ) structures, with a shared spin–orbit shift and, unless the value is vertical, zero-point energy. A member may never have been made. Each ion has the lowest form that any start reached. Other isomers weren't searched for, and may lie lower. The check that follows covers only the members that are marked as within it. On 23 measured adiabatic ionisation energies of transition metals' compounds (small oxides, carbonyls, Cp compounds and three monofluorides), ωB97M-V is off by a mean of 0.22 eV (2.9%), which passes the limit of 5% that was set beforehand, as do its trends."], "members": [{"member": "RuH2", "note": "RuH2⁺ has 1 new H–H contact at a bonding distance (0.82 Å). So this value isn't comparable with an intact ion's.", "ωB97M-V": 7.32, "PBE0-D3(BJ)": 7.45, "r²SCAN-D4": 7.69, "B2GP-PLYP-D3(BJ)": 7.34, "CCSD(T)": 7.42}, {"member": "RuHCl", "note": "The methods disagree on the spin of RuHCl: the triplet is lower in ωB97M-V, by up to 0.05 eV. The relaxed RuHCl is taken as the quintet in every method.", "ωB97M-V": 8.48, "PBE0-D3(BJ)": 8.44, "r²SCAN-D4": 8.36, "B2GP-PLYP-D3(BJ)": 8.43, "CCSD(T)": 8.5}, {"member": "RuCl2", "ωB97M-V": 9.78, "PBE0-D3(BJ)": 9.65, "r²SCAN-D4": 9.43, "B2GP-PLYP-D3(BJ)": 9.64, "CCSD(T)": 9.78}], "agreement": {"margin": 0.05, "all methods": {"on_each_member's_sign": {"agree": 3, "disagree": 0}, "on_each_pair's_order": {"agree": 3, "disagree": 0}}, "PBE0-D3(BJ) against ωB97M-V": {"on_each_member's_sign": {"agree": 3, "disagree": 0}, "on_each_pair's_order": {"agree": 3, "disagree": 0}, "mean_difference": -0.0133, "mean_absolute_difference_as_percent_of_the_mean_size": 1.2, "mean_absolute_difference_in_changes_between_members_as_percent_of_their_mean_size": 10.6}, "r²SCAN-D4 against ωB97M-V": {"on_each_member's_sign": {"agree": 3, "disagree": 0}, "on_each_pair's_order": {"agree": 3, "disagree": 0}, "mean_difference": -0.0333, "mean_absolute_difference_as_percent_of_the_mean_size": 3.3, "mean_absolute_difference_in_changes_between_members_as_percent_of_their_mean_size": 29.3}, "B2GP-PLYP-D3(BJ) against ωB97M-V": {"on_each_member's_sign": {"agree": 3, "disagree": 0}, "on_each_pair's_order": {"agree": 3, "disagree": 0}, "mean_difference": -0.0567, "mean_absolute_difference_as_percent_of_the_mean_size": 0.8, "mean_absolute_difference_in_changes_between_members_as_percent_of_their_mean_size": 6.5}, "CCSD(T) against ωB97M-V": {"on_each_member's_sign": {"agree": 3, "disagree": 0}, "on_each_pair's_order": {"agree": 3, "disagree": 0}, "mean_difference": 0.04, "mean_absolute_difference_as_percent_of_the_mean_size": 0.5, "mean_absolute_difference_in_changes_between_members_as_percent_of_their_mean_size": 4.1}}}, {"quantity": "the adiabatic electron affinity, in eV", "methods_and_checks": ["Single points in PySCF, in a triple-zeta basis with diffuse functions (quadruple zeta for CCSD(T)), on ωB97X-D3(BJ) structures, with a shared spin–orbit shift and, unless the value is vertical, zero-point energy. A member may never have been made. Each ion has the lowest form that any start reached. Other isomers weren't searched for, and may lie lower. The check that follows covers only the members that are marked as within it. On 36 measured adiabatic electron affinities of transition metals' compounds (mostly oxides and carbonyls, with only two halides), ωB97M-V is off by a mean of 0.20 eV (9.8%), which passes the limit of 12% that was set beforehand, as do its trends."], "members": [{"member": "RuH2", "ωB97M-V": 1.06, "PBE0-D3(BJ)": 0.87, "r²SCAN-D4": 0.85, "B2GP-PLYP-D3(BJ)": 0.98, "CCSD(T)": 1.07}, {"member": "RuHCl", "note": "The methods disagree on the spin of RuHCl: the triplet is lower in ωB97M-V, by up to 0.05 eV. The relaxed RuHCl is taken as the quintet in every method.", "ωB97M-V": 2.36, "PBE0-D3(BJ)": 2.1, "r²SCAN-D4": 2.1, "B2GP-PLYP-D3(BJ)": 2.29, "CCSD(T)": 2.27}, {"member": "RuCl2", "ωB97M-V": 2.74, "PBE0-D3(BJ)": 2.48, "r²SCAN-D4": 2.47, "B2GP-PLYP-D3(BJ)": 2.67, "CCSD(T)": 2.65}], "agreement": {"margin": 0.05, "all methods": {"on_each_member's_sign": {"agree": 3, "disagree": 0}, "on_each_pair's_order": {"agree": 3, "disagree": 0}}, "PBE0-D3(BJ) against ωB97M-V": {"on_each_member's_sign": {"agree": 3, "disagree": 0}, "on_each_pair's_order": {"agree": 3, "disagree": 0}, "mean_difference": -0.237, "mean_absolute_difference_as_percent_of_the_mean_size": 11.5, "mean_absolute_difference_in_changes_between_members_as_percent_of_their_mean_size": 4.2}, "r²SCAN-D4 against ωB97M-V": {"on_each_member's_sign": {"agree": 3, "disagree": 0}, "on_each_pair's_order": {"agree": 3, "disagree": 0}, "mean_difference": -0.247, "mean_absolute_difference_as_percent_of_the_mean_size": 12.0, "mean_absolute_difference_in_changes_between_members_as_percent_of_their_mean_size": 3.6}, "B2GP-PLYP-D3(BJ) against ωB97M-V": {"on_each_member's_sign": {"agree": 3, "disagree": 0}, "on_each_pair's_order": {"agree": 3, "disagree": 0}, "mean_difference": -0.0733, "mean_absolute_difference_as_percent_of_the_mean_size": 3.6, "mean_absolute_difference_in_changes_between_members_as_percent_of_their_mean_size": 0.6}, "CCSD(T) against ωB97M-V": {"on_each_member's_sign": {"agree": 3, "disagree": 0}, "on_each_pair's_order": {"agree": 3, "disagree": 0}, "mean_difference": -0.0567, "mean_absolute_difference_as_percent_of_the_mean_size": 3.1, "mean_absolute_difference_in_changes_between_members_as_percent_of_their_mean_size": 6.0}}}, {"quantity": "the peak of the total cross section for ionisation by electrons, in Å²", "methods_and_checks": ["The binary-encounter-Bethe (BEB) model, on PySCF's Hartree–Fock orbitals with its threshold moved to DFT's ionisation energy, or on G₀W₀'s levels from ωB97X-D3(BJ). Both have core potentials beyond Ne. On 1 measured peak cross section of a transition metal's compound, BEB on Hartree–Fock's levels is off by 0.30 Å² (2.0%), but that is too few to judge."], "members": [{"member": "RuH2", "BEB on Hartree–Fock's levels": 7.44, "BEB on G₀W₀'s levels": 8.46}, {"member": "RuHCl", "note": "The methods disagree on the spin of RuHCl: the triplet is lower in ωB97M-V, by up to 0.05 eV. The relaxed RuHCl is taken as the quintet in every method.", "BEB on Hartree–Fock's levels": 8.47, "BEB on G₀W₀'s levels": 9.76}, {"member": "RuCl2", "BEB on Hartree–Fock's levels": 10.7, "BEB on G₀W₀'s levels": 12.4}], "agreement": {"BEB on G₀W₀'s levels against BEB on Hartree–Fock's levels": {"on_each_member's_sign": {"agree": 3, "disagree": 0}, "on_each_pair's_order": {"agree": 3, "disagree": 0}, "mean_difference": 1.34, "mean_absolute_difference_as_percent_of_the_mean_size": 15.1, "mean_absolute_difference_in_changes_between_members_as_percent_of_their_mean_size": 20.9}}}, {"quantity": "the mean static electronic polarisability, in Å³", "methods_and_checks": ["ωB97M-V without its VV10 term, in PySCF, with all electrons in x2c-TZVPPall and diffuse functions. The polarisability is the electronic part alone, from the dipole in small static fields. The check that follows covers only the members that are marked as within it. On 16 measured polarisabilities (of hydrides, halides, three metallocenes and OsO4), ωB97M-V is off by a mean of 0.31 Å³ (3.6%), which passes the limit of 6% that was set beforehand, as do its trends."], "members": [{"member": "RuH2", "ωB97M-V": 6.13}, {"member": "RuHCl", "note": "The methods disagree on the spin of RuHCl: the triplet is lower in ωB97M-V, by up to 0.05 eV. The relaxed RuHCl is taken as the quintet in every method.", "ωB97M-V": 8.2}, {"member": "RuCl2", "ωB97M-V": 9.79}]}]}